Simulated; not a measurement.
{"formula": "Ba3Au2", "space_group": "R-3", "property": "surface energy and work function", "of": {"face": "(0 0 0 1)", "termination": "half a plane of Ba, with 3 Ba at 1.46 Å beneath it as cut"}, "method": {"name": "r²SCAN on a slab", "program": "dft", "known_error": "In our r²SCAN tests on four faces of Fe and Ni, work functions were 0.25 to 1.0 eV too low, and Fe's mean surface energy matched measurement; other magnets' are untested."}, "notes": ["The slab was started in the crystal's magnetic order, and no other was tried at the face.", "The surface stress is rough: in our test on one face of a metal, it went from 0.8 to 1.9 N/m with the mesh and the thickness.", "The cut leaves half of one plane on each side, and a face that ends in a whole plane can have very different values.", "The cut breaks 10.3 Ba–Au (3.42 to 3.46 Å) and 8.0 Ba–Ba (3.85 to 4.20 Å) bonds per nm², for the two new faces together.", "The slab is bare and stoichiometric. A learned potential (PET-OMat) chose its cut and starting positions, from which r²SCAN relaxed it. A reconstruction may have been missed, and no other thickness was tried.", "The values leave out spin–orbit coupling."], "caution": "The crystal's structure or ground state is in some doubt; see the notes after the results.", "structure": {"cell": {"a": 10.064, "c": 19.551}, "sites": [["Ba", "3a", 0, 0, 0], ["Ba", "6c", 0, 0, 0.1972], ["Ba", "18f", 0.0059, 0.2634, 0.5918], ["Au", "18f", 0.0217, 0.6168, 0.5715]], "relaxed_in": "r²SCAN", "starting_structure": "a calculated one from the Materials Project", "slab": {"atoms": 60, "thickness_A": 13.0, "surface_cell": {"a": 10.06, "b": 17.43, "gamma": 90.0}}}, "values": {"surface_energy_J_per_m2": 0.43, "work_function_eV": 2.4, "tensile_surface_stress_averaged_over_directions_N_per_m": 0.5, "outer_atoms_move_out_from_slab_middle_A": {"Ba": 0.19}}, "ground_state": {"method": "r²SCAN", "program": "dft", "energy_above_hull_meV_per_atom": 0, "magnetic_order": "ferromagnetic", "kind_of_order_is_decided_in_this_method": false}, "notes_on_the_results": {"notes": ["Another cut of this face gives 0.43 J/m², as the mean of its two sides.", "The remaining notes are on the crystal's structure and ground state.", "The magnetic order is undecided, since the lowest states are too close to rank with confidence. DFT often gives a metal weak moments that the real one lacks, so this one's may not be real.", "The moments vanish in a run with spin–orbit coupling, so the magnetic order that is given may exist only without it."]}, "run_times": {"this_property": ["The learned potential PET-OMat, first guess at the structure, which DFT may not use (15 atoms): 9 s on 4 vCPUs (AMD EPYC).", "The learned potential PET-OMat, screening and relaxations of candidate slabs, 3 runs (at most 96 atoms): from 42 s (1 face) to 6.0 min (15 faces) on 16 vCPUs, summing to 7.5 min.", "r²SCAN relaxation in a fixed cell, 3 runs (spin-polarised, cell with vacuum, 4 steps): from 3.2 min (30 atoms, 16 k-points) to 8.7 min (60 atoms, 8 k-points) on 16 vCPUs (AMD EPYC), summing to 16 min.", "r²SCAN relaxation in a fixed cell (60 atoms, 12 k-points, spin-polarised, cell with vacuum, 5 steps): 13 min on 32 vCPUs (AMD EPYC).", "r²SCAN single point, 7 runs (spin-polarised): from 4.8 min (15 atoms, 360 k-points) to 15 min (60 atoms, 18 k-points, cell with vacuum) on 16 vCPUs (AMD EPYC), summing to 50 min.", "r²SCAN single point (60 atoms, 24 k-points, spin-polarised, cell with vacuum): 13 min on 32 vCPUs (AMD EPYC).", "Together these used 34 vCPU-hours.", "These runs were for 4 cuts of its faces together."]}}